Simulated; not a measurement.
{"formula": "BaV3(BO3)4", "space_group": "P1", "property": "piezoelectric response", "method": {"name": "PBEsol+U (U = 2.4 eV on V), from the Berry phases and stresses of strained cells, the Born charges and the vibrations at Γ, at 0 K, in its magnetic order", "program": "dft", "known_error": "In our tests of r²SCAN on three crystals like wurtzite, d₃₃ was 2 to 20% from the measured one, and a soft crystal's coefficients, or those whose electrons' and atoms' parts largely cancel, can be much further off; none of those tests was on a magnet or was in PBEsol+U."}, "notes": ["The coefficients are the independent ones of one domain, in Voigt's notation, with x along a and y in the plane of a and b. e is for a held strain, and d for a free crystal. Both change sign in the inverted crystal.", "The remaining notes are on the crystal's structure and ground state.", "In our tests on oxides, the gap in r²SCAN with a U missed measured ones by 0.5 eV on average, and was about as often too wide as too narrow.", "r²SCAN+U can choose the wrong magnetic order, or give one to a crystal that really has none.", "With a U, an order of the d orbitals can distort a crystal far more than it really does."], "caution": "The crystal's structure or ground state is in some doubt; see the notes after the results.", "structure": {"cell": {"a": 6.088, "b": 6.166, "c": 6.182, "alpha": 103.59, "beta": 103.27, "gamma": 102.89}, "sites": [["Ba", "1a", 0, 0, 0], ["V", "1a", 0.4389, 0.9916, 0.5547], ["V", "1a", 0.5517, 0.4365, 0.9904], ["V", "1a", 0.993, 0.5435, 0.441], ["B", "1a", 0.0569, 0.4976, 0.9378], ["B", "1a", 0.4976, 0.9328, 0.0586], ["B", "1a", 0.502, 0.4975, 0.5034], ["B", "1a", 0.9381, 0.0529, 0.4995], ["O", "1a", 0.0242, 0.6023, 0.7735], ["O", "1a", 0.0844, 0.9072, 0.4943], ["O", "1a", 0.245, 0.4036, 0.981], ["O", "1a", 0.3507, 0.631, 0.4954], ["O", "1a", 0.3988, 0.9736, 0.2324], ["O", "1a", 0.4966, 0.0788, 0.9132], ["O", "1a", 0.5077, 0.3578, 0.6549], ["O", "1a", 0.6003, 0.7582, 0.0157], ["O", "1a", 0.6462, 0.4931, 0.3574], ["O", "1a", 0.7666, 0.0142, 0.6031], ["O", "1a", 0.9029, 0.4786, 0.0734], ["O", "1a", 0.9744, 0.2255, 0.3981]], "relaxed_in": "r²SCAN+U (U = 1 eV on V)", "starting_structure": "a calculated one from the Alexandria database"}, "values": {"largest_longitudinal_e_C_per_m2": 1.01, "largest_longitudinal_d_pC_per_N": 6.3, "largest_shear_d_pC_per_N": 13.9, "size_of_hydrostatic_d_pC_per_N": 4.8, "largest_longitudinal_g_mV_m_per_N": 40.9, "largest_thickness_coupling_k2_percent": 3.1, "largest_shear_thickness_coupling_k2_percent": 4.5, "largest_clamped_film_e31f_C_per_m2": 0.91, "largest_harvesting_figure_GPa": 5.6, "e_C_per_m2": {"e11": -0.46, "e12": -0.53, "e13": -0.44, "e14": 0.03, "e15": 0.16, "e16": -0.32, "e21": -0.1, "e22": 0.26, "e23": -0.4, "e24": -0.09, "e25": 0.1, "e26": 0.09, "e31": 0.03, "e32": -0.3, "e33": -0.83, "e34": 0.43, "e35": -0.29, "e36": -0.16}, "d_pC_per_N": {"d11": -0.6, "d12": -2.8, "d13": -0.1, "d14": -1.4, "d15": 1.8, "d16": -7.5, "d21": 0.1, "d22": 2.3, "d23": -3.1, "d24": -3.1, "d25": 1.6, "d26": 3.8, "d31": 0.6, "d32": 0.0, "d33": -3.8, "d34": 7.7, "d35": -10.4, "d36": -3.1}}, "ground_state": {"method": "r²SCAN+U", "program": "dft", "energy_above_hull_meV_per_atom": 73, "magnetic_order": "ferromagnetic"}, "notes_on_the_results": {"notes": ["In r²SCAN+U the gap is under 0.3 eV, so the crystal was relaxed again in PBEsol+U, with a U of 2.4 eV on V. These results are for that crystal, and the structure that is given is the one from which it began. The new cell is 0.8% smaller, and its gap on the k-mesh is 0.34 eV. Part of any difference from a crystal whose values are in another functional is then the functional's.", "Elastic constants, with the atoms free and no field: C₁₁ = 346, C₁₂ = 115, C₁₃ = 107, C₂₂ = 278, C₂₃ = 99.6, C₃₃ = 241, C₄₄ = 52.0, C₅₅ = 49.0 and C₆₆ = 56.3 GPa, among others.", "The longitudinal e is largest in size along (x, y, z) = (0.25, −0.20, 0.95), at −1.01 C/m². Of that, −0.10 comes from the electrons with the atoms held, and −0.91 from the atoms' shifts.", "A plate's most nearly longitudinal thickness vibration has a coupling k² of up to 3.1%, with the plate's normal along (x, y, z) = (0.39, 0.00, 0.92). Along it, the static permittivity with the cell held is 18.0, and the stiffness against stretching is 188 GPa. A shear thickness vibration's k² is up to 4.5%, with the normal along (x, y, z) = (−0.12, 0.08, 0.99). Its motion is along (x, y, z) = (0.81, −0.58, 0.11), with an e of 0.57 C/m² in size and a stiffness at zero field of 43.6 GPa. The static permittivity along that normal is 18.0.", "In a film that its substrate holds in the plane, the transverse coefficient e₃₁,f, which is the charge on its faces for a stretch in the plane, is up to 0.91 C/m² in size, with the film's normal along (x, y, z) = (0.17, −0.26, 0.95). With that normal, e₃₁,f is +0.91 C/m² for a stretch along (x, y, z) = (0.79, −0.55, −0.29), against +0.04 for one across that. Of the +0.91, −0.08 comes from the electrons with the atoms held, and +0.99 from the atoms' shifts. The harvesting figure e₃₁,f²/ε is up to 5.6 GPa, with the normal along (x, y, z) = (0.13, −0.37, 0.92), where e₃₁,f is 0.90 C/m² in size and the film's relative permittivity is 16.2.", "In size, the largest longitudinal d is 6.3 pC/N, along (x, y, z) = (0.34, −0.18, 0.93). The largest voltage coefficient g of a plate with electrodes on its faces, which is d over the free crystal's permittivity, both along its normal, is 40.9 mV m/N, along (x, y, z) = (0.19, −0.49, 0.85). The largest shear coefficient of any cut is 13.9 pC/N in size, with the field along (x, y, z) = (−0.18, 0.00, 0.98), and the shear in a plane that contains the field. The hydrostatic coefficient, which is the polarisation that an equal pressure on all sides gives, is 4.8 pC/N in size.", "The remaining notes are on the crystal's structure and ground state.", "The crystal's relaxation began in space group R32 with 20 atoms in the primitive cell, and didn't keep that symmetry."]}, "run_times": {"this_property": ["PBEsol+U single point, 4 runs (spin-polarised): from 31 s (20 atoms, 210 k-points) to 2.2 min (40 atoms, 96 k-points) on 16 vCPUs (Intel Xeon), summing to 4.3 min.", "PBEsol+U search for the lowest filling of the orbitals (40 atoms, 8 k-points, spin-polarised, light settings): 5.1 min on 4 vCPUs (Intel Xeon).", "PBEsol+U relaxation, 2 runs (40 atoms, spin-polarised): 1.7 min (100 k-points, 2 steps) and 4.7 min (48 k-points, 11 steps) on 16 vCPUs (Intel Xeon).", "PBEsol+U single point with band energies, 2 runs (20 atoms, 210 k-points, spin-polarised): 23 s (bands at 67 k-points) and 1.7 min (bands at 367 k-points) on 16 vCPUs.", "PBEsol+U DFPT Γ-point phonons, permittivity and Born charges with their ground state (20 atoms, 210 k-points, 288-point k-mesh for the field's response in a reduced basis, spin-polarised): 6.0 h on 16 vCPUs (Intel Xeon).", "PBEsol+U single point with Berry-phase polarisation, 13 runs (20 atoms, 8×8×8 k-mesh, spin-polarised): 52 s to 3.5 min each on 16 vCPUs, summing to 30 min.", "Together these used 108 vCPU-hours."]}}